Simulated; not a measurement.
{"formula": "NaHSO4·H2O", "space_group": "Cc", "property": "second-order optical susceptibility", "method": {"name": "r²SCAN perturbation theory to third order, for the electrons at low frequency with the ions held", "program": "The DFT code, with our own scripts for the figures over directions", "known_error": "In our tests on 17 crystals with gaps over 1.5 eV in r²SCAN, a main entry was typically 15% from the one measured with infrared light and at worst 3 times it, in NaNO₂, and small entries were far rougher."}, "notes": ["The response has local fields but no excitons, and keeps r²SCAN's own gap, which is about 6.2 eV on its k-mesh, though a mesh can miss the band edges.", "d is half of χ⁽²⁾, in Voigt's notation with x along a, y along b and z normal to both. Symmetry, and Kleinman's at low frequency, gives the entries that aren't listed, and all change sign in the inverted crystal.", "A powder's d is Kurtz and Perry's root mean square over orientations, which ignores phase matching. The largest d is a size, without its sign.", "Miller's ratio is the powder's d over the cube of the mean linear susceptibility.", "The groups that contain hydrogen are held in one orientation here. In a real crystal such groups often turn or are disordered, which can average their share of the effect away.", "The remaining notes are on the crystal's structure and ground state.", "The gap in r²SCAN is typically 20 to 30% too narrow, by our tests."], "values": {"powder_d_pm_per_V": 0.33, "largest_d_with_pump_and_harmonic_polarised_alike_pm_per_V": 0.43, "light_polarised_for_that_d": "at θ = 67° from z and φ = 118° from x", "d_pm_per_V": {"d33": -0.37, "d12": 0.36, "d11": -0.34, "d32": -0.15, "d31": -0.06, "d13": 0.0}, "refractive_indices_for_light_polarised": {"at θ = 35° from z and φ = 0° from x": 1.439, "along b": 1.464, "at θ = 55° from z and φ = 180° from x": 1.487}, "miller_ratio_pm_per_V": 0.219}, "measured": ["Measured: refractive index 1.43 (at 589 nm, least principal value, 298 K).", "Measured: refractive index 1.47 (at 589 nm, greatest principal value, 298 K)."], "structure": {"cell": {"a": 7.78, "b": 7.724, "c": 7.972, "beta": 117.27}, "sites": [["Na", "4a", 0, 0.0269, 0], ["H", "4a", 0.0531, 0.2599, 0.2955], ["H", "4a", 0.342, 0.3016, 0.7125], ["H", "4a", 0.3827, 0.0402, 0.4963], ["S", "4a", 0.0174, 0.3818, 0.7487], ["O", "4a", 0.0895, 0.2417, 0.6767], ["O", "4a", 0.1592, 0.4815, 0.3383], ["O", "4a", 0.3399, 0.0321, 0.0749], ["O", "4a", 0.4291, 0.1797, 0.3651], ["O", "4a", 0.4729, 0.3433, 0.7513]], "relaxed_in": "r²SCAN", "starting_structure": "a measured one from the Crystallography Open Database"}, "ground_state": {"method": "r²SCAN", "program": "dft", "energy_above_hull_meV_per_atom": 0, "magnetic_order": "none"}, "run_times": {"this_property": ["r²SCAN DFPT Raman tensors and χ⁽²⁾ with their ground state (20 atoms, 18 k-points, 48-point k-mesh for the density and further k-points of its own for the field's response): 29 s on 16 vCPUs (AMD EPYC)."]}}